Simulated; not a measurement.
{"formula": "Nb14S5", "space_group": "Pnma", "property": "electric field gradients and quadrupole couplings", "method": {"name": "r²SCAN", "program": "dft", "known_error": "In our tests on 74 crystals, 83 quadrupole couplings of various elements lay typically 10% from the measured ones, and within 25% four times in five, though small ones can be far off."}, "notes": ["The gradients are for atoms at rest. Vzz is the tensor's principal value of largest size. A coupling is the size of eQVzz/h, for the isotope's tabulated quadrupole moment Q (Stone, IAEA, INDC(NDS)-0833, 2021). A site's number counts its element's sites in the structure's order."], "caution": "Some of these results are doubtful; see the notes after them.", "structure": {"cell": {"a": 18.58, "b": 3.39, "c": 19.852}, "sites": [["Nb", "4c", 0.0079, 0.25, 0.2265], ["Nb", "4c", 0.102, 0.25, 0.3645], ["Nb", "4c", 0.1188, 0.25, 0.8333], ["Nb", "4c", 0.1385, 0.25, 0.5201], ["Nb", "4c", 0.1705, 0.25, 0.1516], ["Nb", "4c", 0.201, 0.25, 0.6779], ["Nb", "4c", 0.2553, 0.25, 0.2963], ["Nb", "4c", 0.2813, 0.25, 0.9195], ["Nb", "4c", 0.2986, 0.25, 0.5346], ["Nb", "4c", 0.3597, 0.25, 0.758], ["Nb", "4c", 0.43, 0.25, 0.1211], ["Nb", "4c", 0.4488, 0.25, 0.6155], ["Nb", "4c", 0.4502, 0.25, 0.4486], ["Nb", "4c", 0.4668, 0.25, 0.9558], ["S", "4c", 0.0966, 0.25, 0.034], ["S", "4c", 0.2892, 0.25, 0.0799], ["S", "4c", 0.3223, 0.25, 0.411], ["S", "4c", 0.3786, 0.25, 0.2386], ["S", "4c", 0.4857, 0.25, 0.8224]], "relaxed_in": "r²SCAN", "starting_structure": "a measured one from the Crystallography Open Database"}, "values": {"sites": {"Nb1": {"Vzz_1e21_V_per_m2": 2.98, "asymmetry": 0.76, "Vzz_axis": "along c", "isotope": "93Nb", "quadrupole_coupling_size_MHz": 23.0, "highest_NQR_line_MHz": 3.65}, "Nb2": {"Vzz_1e21_V_per_m2": -6.48, "asymmetry": 0.63, "Vzz_axis": "at 89° to its shortest bond (to S)", "isotope": "93Nb", "quadrupole_coupling_size_MHz": 50.2, "highest_NQR_line_MHz": 8.08}, "Nb3": {"Vzz_1e21_V_per_m2": -8.25, "asymmetry": 0.5, "Vzz_axis": "at 76° to its shortest bond (to S)", "isotope": "93Nb", "quadrupole_coupling_size_MHz": 63.9, "highest_NQR_line_MHz": 10.4}, "Nb4": {"Vzz_1e21_V_per_m2": -6.33, "asymmetry": 0.56, "Vzz_axis": "at 78° to its shortest bond (to S)", "isotope": "93Nb", "quadrupole_coupling_size_MHz": 49.0, "highest_NQR_line_MHz": 7.96}, "Nb5": {"Vzz_1e21_V_per_m2": -7.34, "asymmetry": 0.54, "Vzz_axis": "along b", "isotope": "93Nb", "quadrupole_coupling_size_MHz": 56.8, "highest_NQR_line_MHz": 9.23}, "Nb6": {"Vzz_1e21_V_per_m2": -10.3, "asymmetry": 0.06, "Vzz_axis": "at 72° to its shortest bond (to S)", "isotope": "93Nb", "quadrupole_coupling_size_MHz": 80.1, "highest_NQR_line_MHz": 13.3}, "Nb7": {"Vzz_1e21_V_per_m2": -4.2, "asymmetry": 0.71, "Vzz_axis": "along b", "isotope": "93Nb", "quadrupole_coupling_size_MHz": 32.5, "highest_NQR_line_MHz": 5.19}, "Nb8": {"Vzz_1e21_V_per_m2": 1.15, "asymmetry": 0.18, "Vzz_axis": "at 74° to its shortest bond (to S)", "isotope": "93Nb", "quadrupole_coupling_size_MHz": 8.91, "highest_NQR_line_MHz": 1.48}, "Nb9": {"Vzz_1e21_V_per_m2": -7.25, "asymmetry": 0.06, "Vzz_axis": "at 38° to its shortest bond (to S)", "isotope": "93Nb", "quadrupole_coupling_size_MHz": 56.1, "highest_NQR_line_MHz": 9.35}, "Nb10": {"Vzz_1e21_V_per_m2": 7.56, "asymmetry": 0.66, "Vzz_axis": "towards a neighbouring S", "isotope": "93Nb", "quadrupole_coupling_size_MHz": 58.5, "highest_NQR_line_MHz": 9.4}, "Nb11": {"Vzz_1e21_V_per_m2": 7.29, "asymmetry": 0.13, "Vzz_axis": "towards a neighbouring S", "isotope": "93Nb", "quadrupole_coupling_size_MHz": 56.4, "highest_NQR_line_MHz": 9.39}, "Nb12": {"Vzz_1e21_V_per_m2": -5.7, "asymmetry": 0.16, "Vzz_axis": "at 87° to its shortest bond (to S)", "isotope": "93Nb", "quadrupole_coupling_size_MHz": 44.1, "highest_NQR_line_MHz": 7.34}, "Nb13": {"Vzz_1e21_V_per_m2": 4.43, "asymmetry": 0.96, "Vzz_axis": "towards a neighbouring S", "isotope": "93Nb", "quadrupole_coupling_size_MHz": 34.3, "highest_NQR_line_MHz": 5.26}, "Nb14": {"Vzz_1e21_V_per_m2": 7.56, "asymmetry": 0.53, "Vzz_axis": "along c (towards a neighbouring S)", "isotope": "93Nb", "quadrupole_coupling_size_MHz": 58.5, "highest_NQR_line_MHz": 9.52}, "S1": {"Vzz_1e21_V_per_m2": 2.31, "asymmetry": 0.69, "isotope": "33S", "quadrupole_coupling_size_MHz": 3.87, "highest_NQR_line_MHz": 2.08}, "S2": {"Vzz_1e21_V_per_m2": 2.12, "asymmetry": 0.92, "isotope": "33S", "quadrupole_coupling_size_MHz": 3.56, "highest_NQR_line_MHz": 2.02}, "S3": {"Vzz_1e21_V_per_m2": -1.84, "asymmetry": 0.34, "isotope": "33S", "quadrupole_coupling_size_MHz": 3.09, "highest_NQR_line_MHz": 1.58}, "S4": {"Vzz_1e21_V_per_m2": -1.8, "asymmetry": 0.8, "isotope": "33S", "quadrupole_coupling_size_MHz": 3.02, "highest_NQR_line_MHz": 1.66}, "S5": {"Vzz_1e21_V_per_m2": -2.24, "asymmetry": 0.2, "isotope": "33S", "quadrupole_coupling_size_MHz": 3.76, "highest_NQR_line_MHz": 1.89}}}, "ground_state": {"method": "r²SCAN", "program": "dft", "energy_above_hull_meV_per_atom": 0, "magnetic_order": "none"}, "notes_on_the_results": {"notes": ["By Löwdin's projections, Nb10's d orbitals hold 4.32 electrons, and dxy + dx²−y² − (dxz + dyz)/2 − dz² is +0.05, with z along the axis of Vzz; Nb3's d orbitals hold 4.36 electrons, and dxy + dx²−y² − (dxz + dyz)/2 − dz² is −0.23, with z along the axis of Vzz; Nb6's d orbitals hold 4.40 electrons, and dxy + dx²−y² − (dxz + dyz)/2 − dz² is −0.27, with z along the axis of Vzz. These counts move charge from anions to cations, so they compare only between sites with like neighbours, and to about 0.03 electron. A positive imbalance makes Vzz more positive, but uneven p orbitals, which aren't counted, often outweigh it.", "At S1, S2, S3, S4 and S5, a coarser mesh of k-points may change the gradient by up to a quarter, or by 0.04 × 10²¹ V/m² where it is small.", "Where the asymmetry is near 1, Vzz's sign and axis say little."]}, "run_times": {"this_property": ["r²SCAN single point with electric field gradients, 2 runs (76 atoms): 94 s (48 k-points) and 3.6 min (80 k-points) on 16 vCPUs (AMD EPYC).", "r²SCAN single point (76 atoms, 72 k-points): 4.9 min on 16 vCPUs (AMD EPYC).", "Together these used 2.7 vCPU-hours."]}}